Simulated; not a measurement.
{"formula": "YIr", "space_group": "Pm-3m", "property": "relaxed structure and ground state", "method": {"name": "revPBE", "program": "dft", "in_general": "The crystal is relaxed with density functional theory in a plane-wave PAW code, using revPBE, a GGA functional, with spin. DFT starts from a learned potential's guess (PET-MAD or PET-OMat) where that lies near the starting structure, and from the starting structure too where the guess goes far. A few collinear magnetic orders are tried wherever a moment survives, and the relaxation keeps the starting symmetry unless such an order lowers it. All this is at 0 K, for perfectly ordered crystals, without zero-point energy, spin–orbit coupling, a Hubbard U or long-range dispersion forces."}, "structure": {"cell": {"a": 3.449}, "sites": [["Y", "1a", 0, 0, 0], ["Ir", "1b", 0.5, 0.5, 0.5]], "relaxed_in": "revPBE", "starting_structure": "a measured one from the Crystallography Open Database", "before_relaxation": {"space_group": "Pm-3m", "cell": {"a": 3.4}, "sites": [["Y", "1a", 0, 0, 0], ["Ir", "1b", 0.5, 0.5, 0.5]]}}, "values": {"volume_Å3_per_atom": 20.52, "density_g_per_cm3": 11.37, "formation_energy_eV_per_atom": -0.778, "band_gap_eV": 0.0, "magnetic_order": "none"}, "measured": ["Measured at an unlisted temperature: a = 3.400 Å (Zeitschrift für Metallkunde 80, 192, 1989; COD 1523282). The relaxed volume is 4.4% larger."], "notes_on_the_results": {"notes": ["Relaxed YIr: space group Pm-3m, 2 atoms in the primitive cell, 20.52 Å³ per atom, 11.37 g/cm³", "Neighbours: Y has 8 Ir at 2.99 Å and 6 Y at 3.45 Å. Ir has 8 Y at 2.99 Å and 6 Ir at 3.45 Å.", "Formation energy: −0.778 eV per atom, from hcp Y (space group P6_3/mmc) and fcc Ir (space group Fm-3m).", "Magnetism: no moments. No lower state came from starting with parallel spins. The first, coarse run had moments, which died in the relaxation.", "Band gap (revPBE): none, so it is a metal. The density of states at the Fermi level, averaged over about 0.1 eV, is 0.46 per eV per atom."]}, "run_times": {"this_calculation": ["revPBE single point, 4 runs (2 atoms): from 4 s (1,372 k-points, spin-polarised, light settings) to 5 s (1,372 k-points, light settings) on 4 vCPUs (Intel Xeon), summing to 19 s.", "revPBE relaxation, 3 runs (2 atoms): from 8 s (5,324 k-points, 4 steps) to 14 s (2,916 k-points, spin-polarised, 5 steps) on 4 vCPUs (Intel Xeon), summing to 34 s.", "revPBE single point with band energies (2 atoms, 1,024 k-points, bands at 190 k-points): 4 s on 4 vCPUs (Intel Xeon).", "Together these used 3.8 vCPU-minutes."]}}